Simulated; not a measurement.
{"formula": "Sc2ZnGa8", "space_group": "P4/mmm", "property": "relaxed structure and formation energy", "method": {"name": "r²SCAN", "program": "dft", "known_error": "On alloys and other crystals with few anions or none in our tests, it missed measured formation enthalpies by 0.05 eV per atom and volumes by 1.5% on average. Its competing phases and elements may have used any of our builds. Put on one zero, their energies agreed within 0.13 meV per atom in nine of ten, but about one magnetic run in fifty ended in another state."}, "notes": ["The hull is built from a list of measured and predicted phases of these elements, in the same method. Most of those were relaxed by a learned potential and then loosely by DFT, which in a few left the potential's cell as it was.", "In our tests the cohesive energies of 22 transition metals missed by 0.4 eV per atom on average, and a compound carries its elements' errors in proportion.", "The states at the Fermi level are averaged over about 0.1 eV.", "A label such as Ga1 counts that element's sites, in the structure's order.", "The formation energy is relative to hcp Sc (ferromagnetic in r²SCAN, unlike the real metal; the moments lower that metal by about 40 meV per Sc atom), hcp Zn and α-Ga.", "Our list of phases has no other structure of this formula, so none was compared."], "structure": {"cell": {"a": 4.145, "c": 11.094}, "sites": [["Sc", "2g", 0, 0, 0.3203], ["Zn", "1a", 0, 0, 0], ["Ga", "2e", 0, 0.5, 0.5], ["Ga", "2h", 0.5, 0.5, 0.314], ["Ga", "4i", 0, 0.5, 0.1358]], "relaxed_in": "r²SCAN", "before_relaxation": {"source": "a calculated one from the Alexandria database", "space_group": "P4/mmm", "cell": {"a": 4.15, "c": 11.426}, "sites": [["Sc", "2g", 0, 0, 0.3215], ["Zn", "1a", 0, 0, 0], ["Ga", "2e", 0, 0.5, 0.5], ["Ga", "2h", 0.5, 0.5, 0.3161], ["Ga", "4i", 0, 0.5, 0.1381]]}}, "values": {"formation_energy_eV_per_atom": -0.312, "energy_above_hull_meV_per_atom": 65, "cohesive_energy_eV_per_atom": 3.24, "band_gap_eV": 0.0, "states_at_fermi_level_per_eV_per_atom": 0.36, "unenhanced_sommerfeld_coefficient_mJ_per_K2_per_mol_of_atoms": 0.84, "density_g_per_cm3": 6.21, "volume_Å3_per_atom": 17.33, "magnetic_order": "none", "dimensions_of_bonding": 3, "is_polar": false, "nearest_neighbours_Å": {"Zn–Ga": 2.56, "Ga–Ga": 2.86, "Sc–Ga": 2.88}, "neighbours": {"Sc": "12 Ga (4 at 2.88, 4 at 2.91 and 4 at 2.93 Å) [cuboctahedron]", "Zn": "8 Ga at 2.56 Å [cube]", "Ga1": "4 Sc at 2.88 Å and 8 Ga (4 at 2.92 and 4 at 2.93 Å) [cuboctahedron]", "Ga2": "8 Ga (4 at 2.86 and 4 at 2.92 Å) and 4 Sc at 2.93 Å [cuboctahedron]", "Ga3": "2 Zn at 2.56 Å (108° apart), 7 Ga (2 at 2.86, 4 at 2.93 and 1 at 3.01 Å) and 2 Sc at 2.91 Å"}, "shortest_distances_of_other_pairs_Å": {"Sc–Zn": 3.55, "Sc–Sc": 3.99}, "lowest_mixture_of_other_formulas": [{"formula": "Sc2ZnGa5", "space_group": "Pbam", "share_of_atoms": 0.727, "formation_energy_eV_per_atom": -0.519, "structure_is_from": "Alexandria"}, {"formula": "Ga", "share_of_atoms": 0.273}], "energy_above_that_mixture_meV_per_atom": 65}, "notes_on_the_results": {"notes": ["DFT reaches this structure both by itself and after a learned potential has taken the relaxation's first steps. No distortion of lower symmetry was looked for, except any that an order of spins or orbitals brings, so the crystal may be unstable against one.", "No lower state came from starting with parallel or opposed spins."]}, "run_times": {"relaxation_and_ground_state": ["The learned potential PET-MAD, first guess at the structure, which DFT may not use (11 atoms): 13 s on 4 vCPUs (Intel Xeon).", "r²SCAN single point, 9 runs (11 atoms): from 8 s (216 k-points, light settings) to 21 s (196 k-points, spin-polarised, light settings) on 4 vCPUs (AMD EPYC), summing to 1.9 min.", "r²SCAN single point, 4 runs (22 atoms, spin-polarised, light settings): from 8 s to 10 s (both of those: 108 k-points) on 16 vCPUs (AMD EPYC), summing to 36 s.", "r²SCAN relaxation, 3 runs (11 atoms): from 11 s (196 k-points, 9 steps) to 19 s (196 k-points, 10 steps) on 16 vCPUs (AMD EPYC), summing to 42 s.", "r²SCAN relaxation (11 atoms, 100 k-points, 4 steps): 11 s on 4 vCPUs (AMD EPYC).", "r²SCAN single point with band energies (11 atoms, 256 k-points, bands at 115 k-points): 6 s on 16 vCPUs (AMD EPYC).", "Together these used 32 vCPU-minutes."]}}